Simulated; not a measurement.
{"title": "Dissociative adsorption, on bare wurtzite ZnO(10-10): Hf(NMe₂)₄ dissociates at its bond to NMe₂", "sort": "dissociative adsorption", "process": "Steps of this sort occur in chemical vapour and atomic layer deposition. These molecules and this surface are one of many combinations that were calculated for comparison, and need not be a working process.", "equation": "Hf(NMe₂)₄ → Hf(NMe₂)₃* + NMe₂*", "notation": "A star marks what is bound to the surface. NMe₂ is dimethylamido.", "surface": "bare wurtzite ZnO(10-10)", "molecules": ["Hf(NMe₂)₄, tetrakis(dimethylamido)hafnium (TDMAH)"], "series": [{"series": "on several surfaces: Hf(NMe₂)₄ dissociates at its bond to NMe₂", "what_changes": "the surface", "here": "bare wurtzite ZnO(10-10)"}, {"series": "on bare wurtzite ZnO(10-10): M(NMe₂)₄ dissociates at its bond to NMe₂", "what_changes": "the central atom M", "here": "Hf"}, {"series": "on bare wurtzite ZnO(10-10): HfL₄ dissociates at its bond to L", "what_changes": "the ligand L", "here": "NMe₂"}, {"series": "on bare wurtzite ZnO(10-10): Hf(NMe₂)₄ loses one NMe₂ after another, the first as it arrives from the gas", "what_changes": "the number of ligands already lost", "here": 0}], "method": {"slab": "The slab was cut from the bulk crystal, with 4 bilayers, of which the lowest 2 are held. Its back is bare and relaxed. The cell has r²SCAN+rVV10's own lattice constants. For this record DFT relaxed all but the 64 held atoms of the slab's 128 (Zn₆₄O₆₄), in a periodic cell of 12.90 by 10.39 Å at 90° (1.34 nm²) that is 27.5 Å high.", "dft": "Plane-wave PAW DFT in our DFT code, with a cutoff of 540 eV (around which the plane waves fade out), the Γ point alone, Gaussian smearing of 0.01 eV and a dipole correction. Each gas is one molecule in a box, at the same cutoff. Structures were converged on r²SCAN+rVV10's own forces, to 0.03 eV/Å unless a doubt says otherwise, by our optimiser, in which a learned potential only chooses the next point. Each energy is then a single point with a search for lower electronic states, magnetic ones included. The values in HSE06-D3(BJ), rev-vdW-DF2 and RPBE are such single points on r²SCAN+rVV10's structures, and not those methods' own minima or saddles. RPBE has no dispersion term, so can put a state that dispersion binds, as it does a large adsorbed molecule, far too high.", "search": "Paths were searched with the potential PET-MAD (PET-MAD-S 1.6, learned from r²SCAN without spin), with D3(BJ) added. From 8 choices of reacting atoms it relaxed 224 poses with the bonds half made, tried to climb from 32 of them to saddles, and drove the bonds from 20 other starts, and found 19 paths, repeats included. The choices were of these sorts: with the molecule's Hf brought to an O atom bonded to three Zn, and its N to a Zn atom bonded to three O, across the bond between those; with the molecule's Hf brought to an O atom bonded to three Zn, and its N to a Zn atom bonded to three O; with the molecule's Hf brought to an O atom bonded to four Zn, and its N to a Zn atom bonded to three O, across the bond between those. A second learned potential made 184 further searches for saddles and relaxed 200 poses of the adsorbed gas. 6 of the lowest paths were then tried in DFT. The record gives one that runs downhill from the gas if there is one, and otherwise the lowest, preferring those without side reactions. Each saddle has a negative curvature in DFT, and was followed down on both sides. A lower path, or another reaction altogether, may exist. Any barrier between the gas and the path's start wasn't searched for in DFT.", "zero_point_terms": "They are harmonic, from the vibrations of 15 atoms at and around the reacting bonds, with all the others held. Each is for r²SCAN+rVV10's own states, and needn't suit a method whose value is between others. None is given for a value whose free molecule isn't wholly among those atoms.", "warnings": "The optimiser's points go through the program's interface for dynamics, which can warn of a trajectory's energy whenever the search jumps to an unrelated structure. A real change of electronic state at a given structure shows against its single point, and is then listed as a doubt."}, "known_errors": ["This sort of step missed our check against measurements. Against 2 measured activation energies of water's and methanol's sticking on Si(001), with zero-point terms added, r²SCAN+rVV10 was off by 0.45 eV on average (123% of their mean size), and too low in each. On the same structures the error was 0.27 eV (74%) in HSE06-D3(BJ), 0.33 eV (92%) in rev-vdW-DF2, 0.15 eV (40%) in RPBE. An apparent activation energy of sticking is only a rough measure of the saddle's energy from the gas. No precursor was checked.", "In 97 random steps of this kind, searched with one potential, a second search with twice the tries found a path more than 0.1 eV lower, or one with no barrier, in 16, where barriers averaged 0.9 eV. Three slower ones hadn't ended, and neither search can find a mechanism that wasn't among its routes.", "On our structures, mostly of non-metals, VASP's single points repeated 133 of r²SCAN+rVV10's barriers to 0.008 eV on average (1% of their mean size), and 159 reaction energies to 0.012 eV (1%). A finer k-mesh moved such values by under 0.01 eV on average (under 1%), and by 0.17 eV at most.", "Energies are electronic ones, extrapolated to no smearing, with no zero-point, thermal or entropy terms and no spin–orbit coupling. They hold for this slab and coverage, and the slab's size wasn't varied for this case."], "doubts": ["Some of these results are doubtful; see the notes after them."], "reacting_bonds": {"site_and_mechanism": "with the molecule's Hf brought to an O atom bonded to three Zn, and its N to a Zn atom bonded to three O", "bonds_to_form": ["Hf129–O128", "N131–Zn114"], "bonds_to_break": ["Hf129–N131"]}, "outcome": "One saddle was found on the path.", "values": [{"quantity": "barrier, for a later part of the step", "definition": "The energy of the saddle less that of the adsorbed complex. The path itself starts 0.16 eV above the latter, and no barrier between those two was calculated.", "eV": {"r²SCAN+rVV10": 0.21, "HSE06-D3(BJ)": 0.15, "rev-vdW-DF2": 0.17, "RPBE": -0.02}, "agreement": "The slab's 3 methods with dispersion span 0.06 eV, or 29% of r²SCAN+rVV10's value.", "zero_point_term_to_add_eV": {"r²SCAN+rVV10": -0.01}}, {"quantity": "saddle's energy from the gas, for a later part of the step", "definition": "The energy of the saddle less that of the reactants apart. It's negative where the saddle lies below the gas's level.", "eV": {"r²SCAN+rVV10": -3.79, "HSE06-D3(BJ)": -3.71, "rev-vdW-DF2": -3.16, "RPBE": -0.41}, "agreement": "The slab's 3 methods with dispersion agree on the sign, and span 0.63 eV, or 17% of r²SCAN+rVV10's value. RPBE, without dispersion, has the same sign as r²SCAN+rVV10."}, {"quantity": "reverse barrier, for a part of the step", "definition": "The energy of the saddle less that of the path's end.", "eV": {"r²SCAN+rVV10": 0.1, "HSE06-D3(BJ)": 0.11, "rev-vdW-DF2": 0.13, "RPBE": 0.23}, "agreement": "The slab's 3 methods with dispersion span 0.03 eV.", "zero_point_term_to_add_eV": {"r²SCAN+rVV10": 0.0}}, {"quantity": "largest rise", "definition": "Each method's own largest rise from one state to a later one, between the reactants and the products, among the states that it calculated. In r²SCAN+rVV10 it's from the adsorbed complex to the saddle.", "eV": {"r²SCAN+rVV10": 0.21, "HSE06-D3(BJ)": 0.15, "rev-vdW-DF2": 0.17, "RPBE": 0.04}, "agreement": "The slab's 3 methods with dispersion span 0.06 eV, or 29% of r²SCAN+rVV10's value.", "zero_point_term_to_add_eV": {"r²SCAN+rVV10": -0.01}}, {"quantity": "adsorption energy", "definition": "The energy of the adsorbed complex less that of the reactants apart. It's negative where the gas binds, before it reacts. Only places near the reacting sites were searched.", "eV": {"r²SCAN+rVV10": -4.0, "HSE06-D3(BJ)": -3.86, "rev-vdW-DF2": -3.33, "RPBE": -0.39}, "agreement": "The slab's 3 methods with dispersion agree on the sign, and span 0.67 eV, or 17% of r²SCAN+rVV10's value. RPBE, without dispersion, has the same sign as r²SCAN+rVV10."}, {"quantity": "reaction energy", "definition": "The energy of the path's end less that of the reactants apart. It's negative where the step releases energy. The product is the minimum in which this path ends, and may not be the lowest.", "eV": {"r²SCAN+rVV10": -3.89, "HSE06-D3(BJ)": -3.82, "rev-vdW-DF2": -3.29, "RPBE": -0.64}, "agreement": "The slab's 3 methods with dispersion agree on the sign, and span 0.60 eV, or 15% of r²SCAN+rVV10's value. RPBE, without dispersion, has the same sign as r²SCAN+rVV10."}], "notes": ["A separate search over sites and conformers found no product of this equation alone that lies more than 0.05 eV below this path's.", "No rate is given, since the barrier or the vibrations that were calculated don't support one."], "states": {"about": "All of these are r²SCAN+rVV10's, unless a key names another method. An atom's number is its place in the cell, and a bonded neighbour is any atom within about 1.3 times the sum of the covalent radii, which at a saddle can be a mere contact. Energies count from the surface before the step, with any arriving gas far away. An imaginary wavenumber is from DFT's curvature along a direction that the optimiser's model gave, so its size is a lower limit. A slab's gap and edges are those of the whole thin slab at its k-points, surface states and underside included, so they aren't the material's own. Where a molecule has no bound empty level, its LUMO is a state of its box. The dipole is the whole cell's, and is positive where its positive end is on top.", "in_order": [{"state": "the surface before the step", "is": "a minimum", "bonded_neighbours_Å": {"Zn114": "O122 1.84, O106 1.91, O108 1.91", "O128": "Zn120 1.84, Zn98 1.91, Zn104 1.91"}, "bader_charges_e": {"Zn114": 1.25, "O128": -1.24}, "gap_eV": {"r²SCAN+rVV10": 1.26, "HSE06-D3(BJ)": 2.55}, "band_edges_from_the_vacuum_eV": {"r²SCAN+rVV10": {"highest_filled": -5.89, "lowest_empty": -4.63}, "HSE06-D3(BJ)": {"highest_filled": -6.7, "lowest_empty": -4.15}}, "dipole_e_Å": -0.01}, {"state": "the arriving gas", "is": "a molecule of HfC₈H₂₄N₄", "lengths_Å": {"Hf129–N131": 2.03}, "bonded_neighbours_Å": {"Hf129": "N131 2.03, N149 2.03, N158 2.04, N140 2.04", "N131": "C132 1.44, C130 1.45, Hf129 2.03"}, "bader_charges_e": {"Hf129": 2.4, "N131": -1.27}, "homo_lumo_gap_eV": {"r²SCAN+rVV10": 4.44, "HSE06-D3(BJ)": 4.79}}, {"state": "the adsorbed complex", "is": "a minimum off the path, the lowest that was found with the gas whole, which may lie at another site", "energy_eV": -4.0, "lengths_Å": {"Hf129–N131": 2.27, "Hf129–O128": 2.17, "Hf129–O122": 2.25}, "bonded_neighbours_Å": {"O122": "Zn114 1.92, Zn98 2.04, Zn100 2.12, Hf129 2.25", "O128": "Zn98 1.98, Zn104 2.00, Zn120 2.05, Hf129 2.17", "Hf129": "N149 2.05, N131 2.27, N140 2.32, N158 2.38, O128 2.17, O122 2.25, C150 2.86", "N131": "C132 1.48, C130 1.49, Zn119 2.06, Hf129 2.27"}, "bader_charges_e": {"O122": -1.3, "O128": -1.32, "Hf129": 2.56, "N131": -1.21, "sum over the atoms from the gas": 0.26}, "gap_eV": {"r²SCAN+rVV10": 1.02, "HSE06-D3(BJ)": 2.01}, "dipole_e_Å": 0.69, "other_bonds_since_the_reactants": "Zn113–N140, Zn119–N131, Zn120–N158 and O122–Hf129 formed"}, {"state": "the path's start", "is": "a minimum", "energy_eV": -3.84, "lengths_Å": {"Hf129–O128": 2.15, "N131–Zn114": 1.95, "Hf129–N131": 2.45}, "bonded_neighbours_Å": {"Zn114": "O108 1.93, O106 1.94, O122 2.19, N131 1.95", "O128": "Zn98 1.98, Zn104 1.99, Zn120 2.05, Hf129 2.15", "Hf129": "N140 2.07, N158 2.26, N149 2.35, N131 2.45, O122 2.13, O128 2.15", "N131": "C130 1.47, C132 1.47, Zn114 1.95, Hf129 2.45"}, "bader_charges_e": {"Zn114": 1.23, "O128": -1.31, "Hf129": 2.55, "N131": -1.21, "sum over the atoms from the gas": 0.25}, "gap_eV": {"r²SCAN+rVV10": 0.82, "HSE06-D3(BJ)": 1.8}, "dipole_e_Å": 0.57, "other_bonds_since_the_reactants": "Zn119–N149, Zn120–N158 and O122–Hf129 formed"}, {"state": "the saddle", "is": "a saddle", "energy_eV": -3.79, "lengths_Å": {"Hf129–O128": 2.13, "N131–Zn114": 1.92, "Hf129–N131": 2.95}, "angles_deg": {"N131–Hf129–O128": 120, "Hf129–N131–Zn114": 79}, "imaginary_wavenumber_per_cm": 31, "bonded_neighbours_Å": {"Zn114": "N131 1.92, O106 1.94, O108 1.96, O122 2.25", "O128": "Zn98 1.98, Zn104 1.98, Zn120 2.06, Hf129 2.13", "Hf129": "N140 2.05, N158 2.25, N149 2.28, O122 2.07, O128 2.13", "N131": "C130 1.45, C132 1.46, Zn114 1.92"}, "bader_charges_e": {"Zn114": 1.22, "O128": -1.31, "Hf129": 2.53, "N131": -1.18, "sum over the atoms from the gas": 0.25}, "gap_eV": {"r²SCAN+rVV10": 0.69, "HSE06-D3(BJ)": 1.67}, "dipole_e_Å": 0.56, "other_bonds_since_the_reactants": "Zn119–N149, Zn120–N158 and O122–Hf129 formed, and Zn114–O122 parted"}, {"state": "the path's end", "is": "a minimum", "energy_eV": -3.89, "lengths_Å": {"Hf129–O128": 2.11, "N131–Zn114": 1.91, "Hf129–N131": 3.74}, "bonded_neighbours_Å": {"Zn114": "N131 1.91, O106 1.94, O108 2.00, Hf129 3.38", "O128": "Zn104 1.97, Zn98 1.99, Zn120 2.06, Hf129 2.11", "Hf129": "O122 2.03, O128 2.11, N140 2.04, N149 2.22, N158 2.23, Zn114 3.38", "N131": "C130 1.42, C132 1.45, Zn114 1.91"}, "bader_charges_e": {"Zn114": 1.23, "O128": -1.32, "Hf129": 2.51, "N131": -1.17, "sum over the atoms from the gas": 0.28}, "gap_eV": {"r²SCAN+rVV10": 0.44, "HSE06-D3(BJ)": 1.37}, "dipole_e_Å": 0.57, "other_bonds_since_the_reactants": "Zn114–Hf129, Zn119–N149, Zn120–N158 and O122–Hf129 formed, and Zn114–O122 parted"}]}, "structures": {"about": "Positions in Å of the reacting groups and the atoms that hold them, with the vacuum along +z. The slab is periodic in its plane, so two bonded atoms may be printed a cell apart. The minima and saddles are r²SCAN+rVV10's.", "the path's start": "Zn98 -0.04 10.43 14.21; Zn104 -3.16 10.33 14.49; O106 -0.04 7.15 14.37; O108 3.18 7.21 14.35; Zn114 1.57 7.77 15.26; Zn119 -1.46 12.92 15.37; Zn120 -1.61 7.65 15.40; O122 1.35 9.93 15.53; O128 -1.47 9.70 15.35; Hf129 -0.13 9.64 17.03; C130 2.85 8.35 17.63; N131 1.54 7.85 17.21; C132 1.44 6.49 17.76; H133 2.93 8.37 18.72; H134 3.66 7.69 17.28; H135 3.05 9.35 17.24; H136 2.32 5.90 17.47; H137 0.58 5.96 17.37; H138 1.40 6.50 18.86; C139 -0.82 9.69 20.16; N140 0.10 9.92 19.07; C141 1.36 10.42 19.59; H142 -0.97 10.60 20.76; H143 -1.79 9.37 19.80; H144 -0.44 8.92 20.85; H145 2.06 10.67 18.79; H146 1.85 9.68 20.25; H147 1.22 11.33 20.19; C148 0.10 12.77 17.68; N149 -0.86 11.88 17.02; C150 -2.11 11.90 17.82; H151 1.10 12.66 17.23; H152 0.20 12.54 18.75; H153 -0.19 13.83 17.59; H154 -2.88 11.29 17.34; H155 -1.95 11.54 18.84; H156 -2.50 12.93 17.91; C157 -1.50 7.00 18.44; N158 -1.70 8.05 17.41; C159 -3.11 8.46 17.51; H160 -0.51 7.05 18.87; H161 -2.22 7.14 19.25; H162 -1.67 6.00 18.03; H163 -3.38 9.23 16.80; H164 -3.78 7.59 17.36; H165 -3.34 8.84 18.52", "the saddle": "Zn98 -0.01 10.42 14.18; Zn104 -3.19 10.35 14.48; O106 -0.01 7.16 14.38; O108 3.20 7.20 14.34; Zn114 1.59 7.64 15.36; Zn119 -1.49 12.93 15.34; Zn120 -1.59 7.70 15.37; O122 1.35 9.88 15.56; O128 -1.49 9.76 15.32; Hf129 -0.16 9.78 16.98; C130 3.15 8.20 17.56; N131 1.85 7.64 17.27; C132 1.83 6.30 17.86; H133 3.36 8.21 18.64; H134 3.98 7.57 17.13; H135 3.28 9.20 17.16; H136 2.72 5.72 17.56; H137 0.97 5.72 17.53; H138 1.83 6.35 18.96; C139 -0.59 9.80 20.18; N140 0.19 9.98 18.99; C141 1.54 10.40 19.31; H142 -0.65 10.72 20.79; H143 -1.60 9.49 19.95; H144 -0.15 9.02 20.83; H145 2.13 10.58 18.41; H146 2.08 9.63 19.89; H147 1.56 11.33 19.90; C148 -0.03 12.82 17.74; N149 -0.95 11.91 17.04; C150 -2.21 11.88 17.80; H151 0.98 12.76 17.31; H152 0.06 12.57 18.80; H153 -0.35 13.87 17.65; H154 -2.96 11.27 17.27; H155 -2.07 11.47 18.81; H156 -2.63 12.89 17.91; C157 -1.23 7.06 18.36; N158 -1.60 8.09 17.38; C159 -3.02 8.41 17.59; H160 -0.17 7.09 18.56; H161 -1.75 7.25 19.31; H162 -1.52 6.06 18.02; H163 -3.39 9.16 16.89; H164 -3.64 7.50 17.48; H165 -3.20 8.78 18.61", "the path's end": "Zn98 0.02 10.41 14.14; Zn104 -3.24 10.39 14.45; O106 0.06 7.19 14.43; O108 3.22 7.21 14.34; Zn114 1.64 7.48 15.52; Zn119 -1.52 12.97 15.33; Zn120 -1.57 7.78 15.32; O122 1.33 9.82 15.59; O128 -1.53 9.84 15.25; Hf129 -0.21 9.96 16.89; C130 3.56 7.84 17.52; N131 2.30 7.23 17.30; C132 2.31 5.89 17.88; H133 3.89 7.79 18.56; H134 4.43 7.31 16.97; H135 3.58 8.89 17.20; H136 3.11 5.26 17.46; H137 1.37 5.37 17.68; H138 2.46 5.95 18.97; C139 -0.13 9.76 20.11; N140 0.45 10.03 18.82; C141 1.83 10.45 18.96; H142 -0.10 10.64 20.77; H143 -1.18 9.46 20.01; H144 0.40 8.95 20.64; H145 2.28 10.67 17.98; H146 2.45 9.67 19.43; H147 1.92 11.37 19.57; C148 -0.16 12.94 17.80; N149 -1.05 12.01 17.07; C150 -2.31 11.89 17.82; H151 0.84 12.96 17.34; H152 -0.03 12.63 18.84; H153 -0.55 13.96 17.76; H154 -3.03 11.28 17.27; H155 -2.15 11.43 18.81; H156 -2.76 12.87 17.99; C157 -0.87 7.10 18.17; N158 -1.45 8.15 17.32; C159 -2.86 8.35 17.69; H160 0.21 7.11 18.08; H161 -1.13 7.27 19.22; H162 -1.26 6.11 17.88; H163 -3.35 9.09 17.05; H164 -3.41 7.40 17.61; H165 -2.95 8.68 18.74"}, "notes_on_the_results": {"doubts": ["At the path's start Hf129–N131 lengthened by over a fifth already. No saddle was located for that, and one may lie higher.", "In the saddle the molecule comes within 2.6 Å of its periodic image, so the values are those of a crowded layer."]}, "run_times": ["search for the step's paths with the learned potential PET-MAD and D3(BJ) (165 atoms): 6,917 s on 16 vCPUs (AMD EPYC).", "first guesses at the step's saddles with the learned potential PET-MAD and D3(BJ) (165 atoms): 643 s on 16 vCPUs (Intel Xeon).", "searches for saddles and their ends with a learned potential, and not DFT, 3 runs (165 atoms): 30 to 183 s each on one shared H100.", "turning groups about their bonds, with no energies: 2 s on 4 vCPUs (AMD EPYC).", "relaxations with a learned potential, and not DFT, 2 runs (165 atoms): 62 to 82 s each on one shared H100.", "checks of the proposed structures with the learned potential PET-MAD and D3(BJ), 2 runs (165 atoms): 31 to 2,012 s each on 8 vCPUs (AMD EPYC).", "r²SCAN+rVV10 relaxation in our DFT code, with the learned potential PET-MAD choosing the steps, 8 runs (128 to 165 atoms): 35 to 176 s each on 16 vCPUs (AMD EPYC, Intel Xeon).", "r²SCAN+rVV10 single point in our DFT code, with a search for lower electronic states, 11 runs (128 to 165 atoms): 58 to 177 s each on 16 vCPUs (AMD EPYC, Intel Xeon).", "r²SCAN+rVV10 relaxation of a molecule in our DFT code, with the learned potential PET-MAD choosing the steps (37 atoms): 97 s on 16 vCPUs (AMD EPYC).", "r²SCAN+rVV10 single point of a molecule in our DFT code, with a search for lower electronic states (37 atoms): 53 s on 16 vCPUs (AMD EPYC).", "r²SCAN+rVV10 search for saddles and their ends in our DFT code, with the learned potential PET-MAD choosing the steps (165 atoms): 1,824 s on 16 vCPUs (Intel Xeon).", "search for the lowest product with the learned potential PET-MAD and D3(BJ) (165 atoms): 1,012 s on 16 vCPUs (AMD EPYC).", "rev-vdW-DF2 single point of a molecule in our DFT code, with a search for lower electronic states (37 atoms): 39 s on 16 vCPUs (AMD EPYC).", "RPBE single point of a molecule in our DFT code, with a search for lower electronic states (37 atoms): 22 s on 16 vCPUs (AMD EPYC).", "HSE06-D3(BJ) single point of a molecule in our DFT code, with a search for lower electronic states (37 atoms): 14 s on one H200.", "rev-vdW-DF2 single point in our DFT code, with a search for lower electronic states (128 atoms): 68 s on 16 vCPUs (AMD EPYC).", "RPBE single point in our DFT code, with a search for lower electronic states (128 atoms): 93 s on 16 vCPUs (Intel Xeon).", "HSE06-D3(BJ) single point in our DFT code, with a search for lower electronic states (128 atoms): 14 s on one H200.", "rev-vdW-DF2 single points on 4 structures in our DFT code, with a search for lower electronic states (165 atoms): 353 s on 16 vCPUs (AMD EPYC).", "RPBE single points on 4 structures in our DFT code, with a search for lower electronic states (165 atoms): 195 s on 16 vCPUs (AMD EPYC).", "HSE06-D3(BJ) single points on 4 structures in our DFT code, with a search for lower electronic states (165 atoms): 95 s on one H100.", "r²SCAN+rVV10 force constants by finite differences in our DFT code, 6 runs (37 to 165 atoms): 379 to 3,051 s each on 16 vCPUs (AMD EPYC, Intel Xeon)."]}